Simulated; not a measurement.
{"formula": "ScNb2Zn6", "space_group": "P6/mmm", "property": "magnetic ground state among collinear orders", "method": {"name": "r²SCAN", "program": "dft", "known_error": "On metals with no moment on V to Ni or in an f shell in our tests, it told rightly whether a magnet has a net moment or is an antiferromagnet in 4 of 7, gave moments to 7 of 18 that have no magnetic order, and made weak magnets' moments several times too large. Its competing phases and elements may have used any of our builds. Put on one zero, their energies agreed within 0.13 meV per atom in nine of ten, but about one magnetic run in fifty ended in another state."}, "notes": ["The moments are spins alone, and a site's is that within a sphere whose radius is about 0.4 of its atom's shortest bond."], "caution": "Some of these results are doubtful; see the notes after them.", "values": {"magnetic_order": "ferromagnetic", "kind_of_order_is_decided_in_this_method": false, "net_moment_μB_per_formula_unit": 0.5, "magnetisation_T": 0.041, "site_moments_μB": {"Sc": 0.14, "Nb": 0.09}, "spin_polarisation_at_fermi_level_percent": -4, "list_of_orders": [{"order": "parallel spins", "energy_meV_per_magnetic_atom": 0}, {"order": "no moments", "energy_meV_per_magnetic_atom": 2.6}]}, "structure": {"cell": {"a": 7.367, "c": 3.007}, "sites": [["Sc", "1a", 0, 0, 0], ["Nb", "2c", "1/3", "2/3", 0], ["Zn", "6k", 0.3359, 0, 0.5]], "relaxed_in": "r²SCAN", "starting_structure": "a calculated one from the Alexandria database"}, "ground_state": {"method": "r²SCAN", "program": "dft", "energy_above_hull_meV_per_atom": 108}, "notes_on_the_results": {"notes": ["By their coarse meshes of k-points, the list's energies can be several meV off.", "The polarisation is averaged over about 0.1 eV, and is negative since it favours the minority spin.", "The magnetic order is undecided, since the lowest states are too close to rank with confidence. One of them has no moments, and the values are for another. DFT often gives a metal weak moments that the real one lacks, so this one's may not be real.", "This is the lowest state found from five collinear starts. The list's distances and energies, per Sc or Nb atom, are from rougher runs with fewer k-points, on the structure relaxed from parallel spins. With the full k-points, and relaxed only where that promised a gain, the best other state lies 2.3 meV per Sc or Nb atom higher."]}}